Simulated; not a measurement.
{"formula": "Mg3V2O8", "space_group": "R-3m", "property": "point defect", "of": {"defect": "Mg vacancy"}, "method": {"name": "r²SCAN supercell at one k-point, searched from several starting structures in PBEsol, corrected for its size, and set against HSE06's band edges", "program": "VASP 6.6.1, with our DFT code for the band edges and the permittivity, and pydefect 0.10.1 for the correction", "known_error": "This sort of defect wasn't checked systematically, but donors' levels deeper than 0.1 eV were 0.4 eV from measured ones on average, and anion vacancies' 0.6 eV, and localised holes were up to 0.8 eV too deep; formation energies were 0.5 eV off for Schottky and Frenkel pairs, nearly all in halides, and a like calculation of neutral oxygen vacancies was 0.8 eV off."}, "notes": ["Charges from +2 to −2 were calculated, in a supercell of 78 atoms whose images lie 9.8 Å apart. There, at one mean-value k-point, away from Γ, VASP relaxed 37 defect structures with PBEsol, and then, with r²SCAN, the best at each charge that the defect held. A relaxation stops, often at its first step in the second functional, once it is predicted to gain under 4 meV more in the first or 8 meV in the second, and that gain is counted. One that runs out of steps may have up to 50 meV left. The size correction (after Kumagai and Oba) uses a static permittivity of 8.4 to 9.3 by axis.", "At a charge of 0 or above, the vacancy's holes can bond the anions around it in many ways. So further starting structures brought those anions together, or moved one towards the empty site. The most promising new structures, if any, were also relaxed in r²SCAN, and count where it finds them clearly lower. A still lower one isn't ruled out.", "The remaining notes are on the crystal's structure and ground state.", "In our tests on thirteen oxides of pentavalent V, the gap in r²SCAN was from 13% narrower than the measured one to 30% wider, and more often wider."], "caution": "Some of these results are doubtful; see the notes after them.", "values": {"host_band_gap_eV": 4.98, "stable_charges": [2, 0, -1, -2], "further_charges_may_be_stable": true, "transition_levels": [{"charges": "+2/0", "above_valence_band_eV": 0.78, "below_conduction_band_eV": 4.2}, {"charges": "0/-1", "above_valence_band_eV": 1.27, "below_conduction_band_eV": 3.71}, {"charges": "-1/-2", "above_valence_band_eV": 1.37, "below_conduction_band_eV": 3.61, "kind": "hole localised at the defect"}], "formation_energy_with_fermi_level_at_valence_band_top_eV": {"+2": 3.09, "0": 4.65, "-1": 5.92, "-2": 7.28}, "formation_energy_with_fermi_level_in_mid_gap_eV": 2.31, "growth_for_these_energies": {"favours_the_defect": "most", "chemical_potentials_from_elements_at_0_K_eV": {"Mg": -4.96}, "in_equilibrium_with": ["O₂ gas at 1000 K and 1 bar", "solid Mg₂V₂O₇ from the Materials Project"]}, "opposite_growth": {"chemical_potentials_from_elements_at_0_K_eV": {"Mg": -3.38}, "in_equilibrium_with": ["solid MgO from the Materials Project", "solid MgVO₃ from the Materials Project"], "adds_to_formation_energy_eV": 1.58}, "unpaired_electrons": {"+2": 0, "0": 0, "-1": 1, "-2": 0}, "capture_of_a_carrier": {"charge_before": -1, "captures": "electron", "zero_phonon_line_eV": 3.61, "relaxation_energy_eV": 0.8, "mean_phonon_energy_meV": 76, "huang_rhys_factor": 10.5, "classical_barrier_to_nonradiative_capture_eV": 2.46, "emission_peak_if_radiative_eV": 2.81, "emission_width_at_300_K_eV": 0.61}}, "structure": {"cell": {"a": 5.992, "c": 13.728}, "sites": [["Mg", "9d", 0.5, 0, 0.5], ["V", "6c", 0, 0, 0.3759], ["O", "6c", 0, 0, 0.2445], ["O", "18h", 0.154, 0.846, 0.5824]], "relaxed_in": "r²SCAN", "starting_structure": "a calculated one from the Materials Project"}, "ground_state": {"method": "r²SCAN", "program": "our DFT code", "energy_above_hull_meV_per_atom": 19, "magnetic_order": "none"}, "notes_on_the_results": {"notes": ["Aligned by the mean electrostatic potential, HSE06's valence-band top lies 0.74 eV below r²SCAN's, and its conduction-band bottom 0.54 eV above r²SCAN's, whose gap is 3.69 eV with the supercell's settings. Unless it is said below, a deep level stays put while those edges move, so its depth changes by that edge's shift.", "The level (+2/0) is where those two charges cross, but the charge +1 may be stable between them, since its electron might trap itself in so polar a crystal, and no distortion that would trap it was calculated. The charge of 0 may not be stable at all, since the state at a charge of +1 may lie lower. At the level (−1/−2) the hole is localised on a single O (one with 2 Mg and 1 V neighbours). Its energy is taken from the orbital that it empties, in the distorted cell with that orbital filled, since r²SCAN would spread it out, and moves with the valence-band top from r²SCAN to HSE06.", "At a charge of −2, its 6 nearest O (at first 2.03 to 2.13 Å away) move about 0.15 Å outwards. At a charge of 0, its 6 nearest O (at first 2.03 to 2.13 Å away) move by up to 0.2 Å outwards and 0.3 Å inwards, and two O have formed a bond of 1.47 Å. At a charge of +2, its 6 nearest O (at first 2.03 to 2.13 Å away) move by up to 0.2 Å outwards and 0.3 Å inwards, and 4 atoms have between them formed 2 O–O bonds of 1.47 Å. At a charge of −1 the defect has the localised hole. 63% of its orbital is on one O, with 19% on another O nearby. The first O's bond to V, of 1.74 Å, lengthens by 0.09 Å, and its 2 bonds to Mg, of 1.99 Å, lengthen by 0.06 Å.", "At a charge of −1 the defect can capture an electron from the conduction-band bottom, which frees 3.61 eV. The atoms then move, by 1.3 amu^½ Å in mass-weighted distance, and give 0.80 eV to phonons, so the emission peaks at 2.81 eV. Of that relaxation, 0.30 eV is the correction for the cell's size, mostly for the ions' polarisation beyond it. The motion and its forces are only those within the cell. By the forces that set off that motion, the phonons' mean energy is 76 meV, and so the Huang–Rhys factor is 11. That makes the band 0.58 eV wide at half its height in the cold, and 0.61 eV at 300 K. The two states' parabolas cross 2.5 eV up, which is the classical barrier to capture without light. Any error in HSE06's gap passes into these energies. Stiff modes rule the phonons' mean energy, so the Huang–Rhys factor is a lower bound. The electron is taken from its band's edge, though by this method it first traps itself in this crystal, by 0.84 eV, which would lower the zero-phonon line by as much. In our tests in GaN, this method's emission peaks were 0.15 to 0.9 eV too low.", "These further numbers aren't settled. A state at a charge of +1 isn't counted, since this method can't put a further, loosely held hole on the same footing as the trapped first one. If it is counted, then by r²SCAN's own states, at +2, +1, 0, −1 and −2, without the trapped one, the metastable (+2/+1) lies 1.53 eV above the valence-band top. A carrier in a wide orbital is counted from its band edge there, and moves with it from r²SCAN to HSE06. The energy of so spread a hole depends on the cell. At its one k-point, the perfect crystal's highest filled level lies 0.03 eV below the valence-band top.", "By this method a hole also traps itself in the perfect crystal, by 0.52 eV, so no more than the rest of its depth binds it to the defect.", "O₂ is taken as no richer than at 1000 K and 1 bar, and all else is at 0 K. With the Fermi level less than 1.33 eV below the conduction-band bottom its energy is below zero, so it would form until it had pushed the Fermi level back.", "The charge −1 is stable by only 0.05 eV, which is within this method's error, so it may not be stable at all. In such a compound of V, HSE06's gap may be too wide as well as too narrow, and the levels' depths err with it. The edges' error also passes into the formation energies of charged states, and of those with a shallow or localised carrier.", "The remaining notes are on the crystal's structure and ground state.", "The crystal lies 19 meV per atom above another structure of this formula, one from the Materials Project in space group Cmce."]}, "run_times": {"this_property": ["Our DFT code, r²SCAN single point (13 atoms, 4×4×4 k-mesh): 5 s on 4 vCPUs (AMD EPYC).", "Our DFT code, HSE06 single point with band energies (13 atoms, 50 k-points, bands at 4 k-points): 32 s on 16 vCPUs (AMD EPYC).", "Our DFT code, r²SCAN single point with band energies (13 atoms, 5×5×5 k-mesh, bands at 4 k-points): 6 s on 4 vCPUs (AMD EPYC).", "Our DFT code, r²SCAN DFPT Γ-point phonons, permittivity and Born charges with their ground state (13 atoms, 4×4×4 k-mesh, further k-points of its own for the field's response): 18 s on 16 vCPUs (AMD EPYC).", "pydefect, finite-size charge corrections, 37 runs: 2 to 5 s each on 4 vCPUs, summing to 86 s.", "Its runs, timed or not, include those on the perfect crystal, and any on an element, but not those behind its hull of competing phases."]}}